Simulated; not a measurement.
{"formula": "YTaRh2Sb2", "space_group": "Pmn2_1", "property": "Bader charges", "method": {"name": "r²SCAN, with Bader's analysis of the density", "program": "our DFT code", "known_error": "In our tests on over 100 crystals, our DFT code's and VASP's mean charges of an element differed by 0.01 e in the median, and by about 0.3 e at most, in perchlorates, where our DFT code's match a calculation with all the electrons."}, "notes": ["Sites are numbered by element in the order of the structure's list, and are given only where an element's atoms differ by 0.05 e or more.", "A Bader charge is not an oxidation state: in a salt it's usually smaller, and in an alloy it also counts how the atoms share the space.", "Our own script averages the atoms' charges, and gives any maximum of the density on a bond between two like atoms of a non-metal or metalloid to those atoms.", "The values leave out spin–orbit coupling.", "The remaining notes are on the crystal's structure and ground state.", "With spin–orbit coupling a gap in r²SCAN is usually too narrow, so it needn't be nearer the real one than the gap without."], "caution": "The crystal's structure or ground state is in some doubt; see the notes after the results.", "structure": {"cell": {"a": 4.467, "b": 8.98, "c": 6.334}, "sites": [["Y", "2a", 0, 0.123, 0], ["Ta", "2a", 0, 0.6198, 0.0126], ["Rh", "2a", 0, 0.3917, 0.2735], ["Rh", "2a", 0, 0.8479, 0.2332], ["Sb", "2a", 0, 0.1309, 0.4958], ["Sb", "2a", 0, 0.6245, 0.5222]], "relaxed_in": "r²SCAN", "starting_structure": "a calculated one from the Open Quantum Materials Database"}, "values": {"mean_charges_e": {"Y": 1.67, "Ta": 1.46, "Rh": -1.23, "Sb": -0.34}, "charges_of_unlike_sites_e": {"Sb1": -0.47, "Sb2": -0.2}, "mean_basin_volumes_Å3": {"Y": 15.2, "Ta": 15.9, "Rh": 21.6, "Sb": 26.3}}, "ground_state": {"method": "r²SCAN", "program": "our DFT code", "energy_above_hull_meV_per_atom": 0, "magnetic_order": "none"}, "notes_on_the_results": {"notes": ["The remaining notes are on the crystal's structure and ground state.", "Without spin–orbit coupling, a narrow gap in r²SCAN of a compound of Sb, Te, Hg or Tl can be too wide as well as too narrow."]}, "run_times": {"this_property": ["Our DFT code, r²SCAN single point with Bader charges (12 atoms, 144 k-points): 59 s on 4 vCPUs (AMD EPYC)."]}}